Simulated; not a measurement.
{"title": "Neutral ligand's displacement, on hydroxylated α-Al₂O₃(0001), with 15.3 bridging OH per nm²: a surface O displaces CO from Ru(chd)(CO)₃", "sort": "neutral ligand's displacement", "process": "Steps of this sort occur in a precursor's half-cycle of atomic layer deposition. These molecules and this surface are one of many combinations that were calculated for comparison, and need not be a working process.", "equation": "Ru(chd)(CO)₃ → Ru(chd)(CO)₂* + CO", "notation": "A star marks what is bound to the surface. chd is 1,3-cyclohexadiene and CO is carbonyl.", "surface": "hydroxylated α-Al₂O₃(0001), with 15.3 bridging OH per nm²", "molecules": ["Ru(chd)(CO)₃, tricarbonyl(1,3-cyclohexadiene)ruthenium", "CO, carbon monoxide"], "series": [{"series": "on several surfaces: a surface X displaces CO from Ru(chd)(CO)₃", "what_changes": "the surface", "here": "hydroxylated α-Al₂O₃(0001), with 15.3 bridging OH per nm²"}, {"series": "on hydroxylated α-Al₂O₃(0001), with 15.3 bridging OH per nm²: a surface O displaces CO from a precursor of Ru", "what_changes": "the rest of the precursor", "here": "Ru(chd)(CO)₃"}], "method": {"slab": "The slab was cut from the bulk crystal, with 4 Al–O₃–Al layers, of which the lowest is held. Each outer Al was replaced by three H. Its back is bare and relaxed. The cell has r²SCAN+rVV10's own lattice constants. For this record DFT relaxed all but the 35 held atoms of the slab's 154 (Al₄₉H₂₁O₈₄), in a periodic cell of 12.58 by 12.58 Å at 120° (1.37 nm²) that is 25 Å high.", "dft": "Plane-wave PAW DFT in our DFT code, with a cutoff of 540 eV (around which the plane waves fade out), the Γ point alone, Gaussian smearing of 0.01 eV and a dipole correction. Each gas is one molecule in a box, at the same cutoff. Structures were converged on r²SCAN+rVV10's own forces, to 0.03 eV/Å unless a doubt says otherwise, by our optimiser, in which a learned potential only chooses the next point. Each energy is then a single point with a search for lower electronic states, magnetic ones included. The values in HSE06-D3(BJ), rev-vdW-DF2, RPBE and ωB97M-V are such single points on r²SCAN+rVV10's structures, and not those methods' own minima or saddles. RPBE has no dispersion term, so can put a state that dispersion binds, as it does a large adsorbed molecule, far too high.", "search": "Paths were searched with the potential PET-MAD (PET-MAD-S 1.6, learned from r²SCAN without spin), with D3(BJ) added. From 6 choices of reacting atoms it relaxed 224 poses with the bonds half made, tried to climb from 37 of them to saddles, and drove the bonds from 20 other starts, and found 20 paths, repeats included. A second learned potential made 169 further searches for saddles and relaxed 200 poses of the adsorbed gas. 5 of the lowest paths were then tried in DFT. The record gives one that runs downhill from the gas if there is one, and otherwise the lowest, preferring those without side reactions. Each saddle has a negative curvature in DFT, and was followed down on both sides. A lower path, or another reaction altogether, may exist. Any barrier between the gas and the path's start wasn't searched for in DFT.", "zero_point_terms": "They are harmonic, from the vibrations of 7 atoms at and around the reacting bonds, with all the others held. Each is for r²SCAN+rVV10's own states, and needn't suit a method whose value is between others. None is given for a value whose free molecule isn't wholly among those atoms.", "warnings": "The optimiser's points go through the program's interface for dynamics, which can warn of a trajectory's energy whenever the search jumps to an unrelated structure. A real change of electronic state at a given structure shows against its single point, and is then listed as a doubt."}, "known_errors": ["This sort of step hasn't been checked against measurements. Where 17 of our saddles' energies from the gas were set against experiments, mostly for small molecules on silicon and metals, r²SCAN+rVV10 was off by 0.38 eV on average (70% of their mean size), and too low in 16. On the same structures the error was 0.30 eV (55%) in rev-vdW-DF2, 0.28 eV (51%) in RPBE.", "In 97 random steps of this kind, searched with one potential, a second search with twice the tries found a path more than 0.1 eV lower, or one with no barrier, in 16, where barriers averaged 0.9 eV. Three slower ones hadn't ended, and neither search can find a mechanism that wasn't among its routes.", "On our structures, mostly of non-metals, VASP's single points repeated 133 of r²SCAN+rVV10's barriers to 0.008 eV on average (1% of their mean size), and 159 reaction energies to 0.012 eV (1%). A finer k-mesh moved such values by under 0.01 eV on average (under 1%), and by 0.17 eV at most.", "Energies are electronic ones, extrapolated to no smearing, with no zero-point, thermal or entropy terms and no spin–orbit coupling. They hold for this slab and coverage, and the slab's size wasn't varied for this case."], "doubts": ["Some of these results are doubtful; see the notes after them."], "reacting_bonds": {"site_and_mechanism": "at an OH bonded to two Al", "bonds_to_form": ["Ru155–O128"], "bonds_to_break": ["Ru155–C174"]}, "outcome": "One saddle was found on the path. The path's largest rise is from the adsorbed complex to the products apart.", "values": [{"quantity": "barrier", "definition": "The energy of the saddle less that of the adsorbed complex. The path itself starts 0.88 eV above the latter, and no barrier between those two was calculated.", "eV": null}, {"quantity": "saddle's energy from the gas", "definition": "The energy of the saddle less that of the reactants apart. It's negative where the saddle lies below the gas's level.", "eV": null}, {"quantity": "reverse barrier", "definition": "The energy of the saddle less that of the path's end.", "eV": null}, {"quantity": "largest rise", "definition": "Each method's own largest rise from one state to a later one, between the reactants and the products, among the states that it calculated. In r²SCAN+rVV10 it's from the adsorbed complex to the products apart.", "eV": null}, {"quantity": "adsorption energy", "definition": "The energy of the adsorbed complex less that of the reactants apart. It's negative where the gas binds, before it reacts. Only places near the reacting sites were searched.", "eV": {"r²SCAN+rVV10": -0.77, "HSE06-D3(BJ)": -0.85, "rev-vdW-DF2": -0.64, "RPBE": 0.26, "ωB97M-V": -0.8}, "agreement": "The slab's 4 methods with dispersion agree on the sign, and span 0.21 eV, or 27% of r²SCAN+rVV10's value. RPBE, without dispersion, has the opposite sign to r²SCAN+rVV10."}, {"quantity": "reaction energy", "definition": "The energy of the products apart less that of the reactants apart. It's negative where the step releases energy. The surface after was relaxed from this path's end, and may not be in its lowest form.", "eV": {"r²SCAN+rVV10": 1.26, "HSE06-D3(BJ)": 0.98, "rev-vdW-DF2": 1.37, "RPBE": 2.35, "ωB97M-V": 1.16}, "agreement": "The slab's 4 methods with dispersion agree on the sign, and span 0.39 eV, or 31% of r²SCAN+rVV10's value. RPBE, without dispersion, has the same sign as r²SCAN+rVV10."}, {"quantity": "reaction energy to the lowest product found", "definition": "The same equation's energy, to the lowest product of a separate search over sites and conformers, which a learned potential proposed and DFT relaxed. No path to that product was calculated. This case's series take this value. Its route or site, before it relaxed: at an OH bonded to two Al. In it O128 is bonded to H151, Al109, Al100 and Ru155; Ru155 is bonded to C170, C174, C161, C160, C159, C158 and O128.", "eV": {"r²SCAN+rVV10": 0.58, "HSE06-D3(BJ)": 0.47, "rev-vdW-DF2": 0.7, "RPBE": 1.74, "ωB97M-V": 0.28}, "agreement": "The slab's 4 methods with dispersion agree on the sign, and span 0.42 eV, or 72% of r²SCAN+rVV10's value. RPBE, without dispersion, has the same sign as r²SCAN+rVV10."}, {"quantity": "reaction energy before anything leaves", "definition": "The energy of the path's end less that of the reactants apart.", "eV": {"r²SCAN+rVV10": 1.0, "HSE06-D3(BJ)": 0.7, "rev-vdW-DF2": 1.13, "RPBE": 2.39, "ωB97M-V": 0.91}, "agreement": "The slab's 4 methods with dispersion agree on the sign, and span 0.43 eV, or 43% of r²SCAN+rVV10's value. RPBE, without dispersion, has the same sign as r²SCAN+rVV10."}, {"quantity": "desorption energy of what leaves", "definition": "The energy of the products apart less that of the path's end. It includes the surface's relaxation afterwards, and no barrier to it was searched for.", "eV": {"r²SCAN+rVV10": 0.25, "HSE06-D3(BJ)": 0.28, "rev-vdW-DF2": 0.23, "RPBE": -0.04, "ωB97M-V": 0.24}, "agreement": "The slab's 4 methods with dispersion agree on the sign, and span 0.05 eV, or 20% of r²SCAN+rVV10's value. RPBE, without dispersion, has the opposite sign to r²SCAN+rVV10.", "zero_point_term_to_add_eV": {"r²SCAN+rVV10": -0.02}}], "notes": ["Where two minima follow each other on the path, the saddle between them wasn't located. They can differ in conformation or in bonding.", "The first search's path had its top at +1.19 eV from the reactants apart in r²SCAN+rVV10, and a saddle at which none of the step's bonds was clearly changing. So the search was repeated from another seed. That gave no path, so this record gives the first.", "No rate is given, since the barrier or the vibrations that were calculated don't support one.", "HSE06-D3(BJ)'s values are less sure, since the program warned of the path's end and the surface after the step (dispersion reference change)."], "states": {"about": "All of these are r²SCAN+rVV10's, unless a key names another method. An atom's number is its place in the cell, and a bonded neighbour is any atom within about 1.3 times the sum of the covalent radii, which at a saddle can be a mere contact. Energies count from the surface before the step, with any arriving gas far away. An imaginary wavenumber is from DFT's curvature along a direction that the optimiser's model gave, so its size is a lower limit. Stiff vibrations are the harmonic ones above 1300 cm⁻¹, of the atoms around the reacting bonds alone. A slab's gap and edges are those of the whole thin slab at its k-points, surface states and underside included, so they aren't the material's own. Where a molecule has no bound empty level, its LUMO is a state of its box. The dipole is the whole cell's, and is positive where its positive end is on top.", "in_order": [{"state": "the surface before the step", "is": "a minimum", "stiff_vibrations_per_cm": [3613], "bonded_neighbours_Å": {"O128": "H151 0.97, Al109 1.82, Al100 1.93"}, "bader_charges_e": {"O128": -1.5}, "gap_eV": {"r²SCAN+rVV10": 5.0, "HSE06-D3(BJ)": 5.69}, "band_edges_from_the_vacuum_eV": {"r²SCAN+rVV10": {"highest_filled": -5.57, "lowest_empty": -0.57}, "HSE06-D3(BJ)": {"highest_filled": -6.32, "lowest_empty": -0.63}}, "dipole_e_Å": 0.84}, {"state": "the arriving gas", "is": "a molecule of RuC₉H₈O₃", "lengths_Å": {"Ru155–C174": 1.91}, "stiff_vibrations_per_cm": [2054], "bonded_neighbours_Å": {"Ru155": "C170 1.91, C172 1.91, C174 1.91, C159 2.19, C160 2.19, C158 2.22, C161 2.22", "C174": "O175 1.15, Ru155 1.91"}, "bader_charges_e": {"Ru155": 0.85, "C174": 0.99}, "homo_lumo_gap_eV": {"r²SCAN+rVV10": 4.21, "HSE06-D3(BJ)": 5.0}}, {"state": "the adsorbed complex", "is": "a minimum off the path, the lowest that was found with the gas whole, which may lie at another site", "energy_eV": -0.77, "lengths_Å": {"Ru155–C174": 1.91, "O173–H144": 2.31, "H167–O129": 2.32}, "stiff_vibrations_per_cm": [2036, 3606], "bonded_neighbours_Å": {"O129": "H152 0.97, Al110 1.82, Al101 1.93", "H144": "O124 0.96", "Ru155": "C170 1.91, C172 1.91, C174 1.91, C159 2.20, C160 2.20, C158 2.23, C161 2.23", "H167": "C159 1.09", "O173": "C172 1.15", "C174": "O175 1.15, Ru155 1.91"}, "bader_charges_e": {"O129": -1.5, "H144": 0.59, "Ru155": 0.84, "H167": 0.11, "O173": -1.2, "C174": 0.97, "sum over the atoms from the gas": -0.01}, "gap_eV": {"r²SCAN+rVV10": 4.01, "HSE06-D3(BJ)": 4.85}, "dipole_e_Å": 0.71}, {"state": "the path's start", "is": "a minimum", "energy_eV": 0.11, "lengths_Å": {"Ru155–O128": 2.43, "Ru155–C174": 1.95}, "other_bonds_since_the_reactants": "Ru155–C160 and Ru155–C161 parted"}, {"state": "intermediate 1", "is": "a minimum", "energy_eV": 0.11, "lengths_Å": {"Ru155–O128": 2.41, "Ru155–C174": 1.94}, "other_bonds_since_the_reactants": "Ru155–C160 and Ru155–C161 parted"}, {"state": "the saddle", "is": "a saddle", "energy_eV": 1.19, "lengths_Å": {"Ru155–O128": 2.26, "Ru155–C174": 3.24}, "angles_deg": {"C174–Ru155–O128": 107}, "imaginary_wavenumber_per_cm": 51, "stiff_vibrations_per_cm": [2158, 3494], "bonded_neighbours_Å": {"O128": "H151 0.98, Al109 1.87, Al100 2.06, Ru155 2.26", "Ru155": "C170 1.81, C172 1.86, C158 2.13, C159 2.25, O128 2.26", "C174": "O175 1.13"}, "bader_charges_e": {"O128": -1.44, "Ru155": 0.79, "C174": 1.16}, "gap_eV": {"r²SCAN+rVV10": 1.97, "HSE06-D3(BJ)": 2.77}, "dipole_e_Å": -0.07, "other_bonds_since_the_reactants": "Ru155–C160 and Ru155–C161 parted"}, {"state": "the path's end", "is": "a minimum", "energy_eV": 1.0, "lengths_Å": {"Ru155–O128": 2.27, "Ru155–C174": 4.9}, "stiff_vibrations_per_cm": [2202, 3456], "bonded_neighbours_Å": {"O128": "H151 0.98, Al109 1.87, Al100 2.02, Ru155 2.27", "Ru155": "C170 1.81, C172 1.87, C158 2.08, C159 2.25, O128 2.27", "C174": "O175 1.12"}, "bader_charges_e": {"O128": -1.45, "Ru155": 0.88, "C174": 1.19}, "gap_eV": {"r²SCAN+rVV10": 2.25, "HSE06-D3(BJ)": 3.2}, "dipole_e_Å": -0.22, "other_bonds_since_the_reactants": "Ru155–C160 and Ru155–C161 parted"}, {"state": "the surface after the step", "is": "a minimum", "lengths_Å": {"Ru155–O128": 2.27}, "stiff_vibrations_per_cm": [3455], "bonded_neighbours_Å": {"O128": "H151 0.98, Al109 1.87, Al100 2.02, Ru155 2.27", "Ru155": "C170 1.81, C172 1.87, C158 2.08, C159 2.25, O128 2.27"}, "bader_charges_e": {"O128": -1.45, "Ru155": 0.87}, "gap_eV": {"r²SCAN+rVV10": 2.49, "HSE06-D3(BJ)": 3.35}, "band_edges_from_the_vacuum_eV": {"r²SCAN+rVV10": {"highest_filled": -4.69, "lowest_empty": -2.2}, "HSE06-D3(BJ)": {"highest_filled": -5.09, "lowest_empty": -1.74}}, "dipole_e_Å": -0.26, "other_bonds_since_the_reactants": "Ru155–C160 and Ru155–C161 parted"}, {"state": "the leaving gas", "is": "a molecule of CO", "stiff_vibrations_per_cm": [2196], "bonded_neighbours_Å": {"C174": "O175 1.13"}, "bader_charges_e": {"C174": 1.21}, "homo_lumo_gap_eV": {"r²SCAN+rVV10": 7.82, "HSE06-D3(BJ)": 9.19}}]}, "structures": {"about": "Positions in Å of the reacting groups and the atoms that hold them, with the vacuum along +z. The slab is periodic in its plane, so two bonded atoms may be printed a cell apart. The minima and saddles are r²SCAN+rVV10's.", "the path's start": "Al100 1.78 5.21 11.41; Al109 3.60 3.12 11.75; O128 3.19 4.65 12.77; H151 3.94 5.28 12.71; Ru155 2.75 4.74 15.16; C156 5.25 4.04 17.95; C157 5.42 3.35 16.59; C158 4.86 4.11 15.41; C159 4.84 5.53 15.46; C160 5.18 6.20 16.72; C161 5.40 5.53 17.86; H162 5.96 3.64 18.66; H163 4.26 3.81 18.36; H164 6.50 3.24 16.40; H165 5.02 2.33 16.64; H166 5.06 3.64 14.46; H167 5.04 6.09 14.55; H168 5.26 7.29 16.71; H169 5.64 6.08 18.77; C170 2.37 4.85 16.94; O171 2.06 4.95 18.04; C172 1.84 3.06 15.17; O173 1.26 2.08 15.39; C174 1.64 6.33 15.05; O175 0.93 7.22 15.27", "the saddle": "Al100 1.79 5.18 11.41; Al109 3.63 3.09 11.74; O128 3.26 4.62 12.73; H151 4.02 5.23 12.63; Ru155 2.78 4.87 14.93; C156 4.90 4.66 18.03; C157 5.17 3.76 16.83; C158 4.77 4.34 15.50; C159 4.81 5.76 15.32; C160 5.05 6.60 16.49; C161 5.11 6.12 17.74; H162 5.53 4.35 18.87; H163 3.87 4.52 18.39; H164 6.25 3.58 16.76; H165 4.71 2.78 16.97; H166 5.03 3.71 14.65; H167 5.16 6.15 14.37; H168 5.18 7.67 16.32; H169 5.28 6.79 18.57; C170 2.24 5.35 16.59; O171 1.82 5.72 17.61; C172 1.73 3.34 15.15; O173 1.29 2.32 15.48; C174 -0.08 6.38 15.14; O175 -0.88 6.04 15.85", "the path's end": "Al100 1.80 5.18 11.37; Al109 3.61 3.10 11.75; O128 3.25 4.68 12.67; H151 4.07 5.22 12.56; Ru155 2.59 5.53 14.67; C156 3.96 5.88 18.08; C157 4.33 4.67 17.22; C158 4.27 4.93 15.74; C159 4.65 6.24 15.25; C160 4.83 7.30 16.24; C161 4.53 7.16 17.54; H162 4.30 5.72 19.10; H163 2.87 5.97 18.15; H164 5.36 4.38 17.46; H165 3.70 3.81 17.49; H166 4.64 4.08 15.15; H167 5.36 6.28 14.43; H168 5.23 8.25 15.89; H169 4.67 7.99 18.22; C170 1.84 6.60 15.92; O171 1.29 7.35 16.62; C172 1.48 4.14 15.24; O173 1.02 3.26 15.85; C174 -2.17 6.47 15.35; O175 -1.51 5.75 15.89"}, "notes_on_the_results": {"doubts": ["The path's start lies 0.88 eV above the adsorbed complex. No path up to it was converged, so a higher saddle may lie there. Or a much easier way may start from that complex.", "Another proposed path, which might be lower, came to nothing in DFT. The path has a hump, at which no saddle was found.", "At the saddle none of the step's own bonds is clearly forming or breaking: each is either well beyond a bond's length or little changed by the unstable mode, in which H135 moves most. So it's either a very loose saddle or that of another motion on the way, such as a group's turning. Values that rest on it are this path's, and a better path may lie lower.", "The path starts where Ru155–C160 and Ru155–C161 parted already. No path up to there was converged, so a higher saddle may come first.", "This path's product lies 0.7 eV above the lowest that was found in r²SCAN+rVV10, so the rise to it is this path's alone, and the step's may be far lower."]}, "run_times": ["search for the step's paths with the learned potential PET-MAD and D3(BJ), 2 runs (175 atoms): 7,963 to 10,095 s each on 16 vCPUs (Intel Xeon).", "first guesses at the step's saddles with the learned potential PET-MAD and D3(BJ), 2 runs (175 atoms): 507 to 1,009 s each on 16 vCPUs (AMD EPYC, Intel Xeon).", "searches for saddles and their ends with a learned potential, and not DFT, 6 runs (175 atoms): 26 to 481 s each on one shared H100.", "turning groups about their bonds, with no energies, 2 runs: 2 s each on 4 vCPUs (AMD EPYC, Intel Xeon).", "relaxations with a learned potential, and not DFT, 3 runs (173 to 175 atoms): 22 to 67 s each on one shared H100.", "checks of the proposed structures with the learned potential PET-MAD and D3(BJ), 3 runs (175 atoms): 48 to 1,152 s each on 8 vCPUs (AMD EPYC, Intel Xeon).", "r²SCAN+rVV10 relaxation in our DFT code, with the learned potential PET-MAD choosing the steps, 14 runs (154 to 175 atoms): 34 to 165 s each on 16 vCPUs (AMD EPYC, Intel Xeon).", "r²SCAN+rVV10 single point in our DFT code, with a search for lower electronic states, 18 runs (154 to 175 atoms): 48 to 641 s each on 16 vCPUs (AMD EPYC, AMD EPYC 9755, Intel Xeon).", "r²SCAN+rVV10 relaxation of a molecule in our DFT code, with the learned potential PET-MAD choosing the steps, 3 runs (2 to 21 atoms): 26 to 72 s each on 8 vCPUs (AMD EPYC, Intel Xeon).", "r²SCAN+rVV10 single point of a molecule in our DFT code, with a search for lower electronic states, 3 runs (2 to 21 atoms): 32 to 81 s each on 8 vCPUs (AMD EPYC, Intel Xeon).", "r²SCAN+rVV10 search for saddles and their ends in our DFT code, with the learned potential PET-MAD choosing the steps, 3 runs (175 atoms): 1,564 to 8,155 s each on 16 vCPUs (AMD EPYC).", "search for the lowest product with the learned potential PET-MAD and D3(BJ) (175 atoms): 795 s on 16 vCPUs (AMD EPYC).", "rev-vdW-DF2 single point in our DFT code, with a search for lower electronic states, 4 runs (154 to 175 atoms): 30 to 125 s each on 16 vCPUs (AMD EPYC, Intel Xeon).", "RPBE single point in our DFT code, with a search for lower electronic states, 4 runs (154 to 175 atoms): 27 to 138 s each on 16 vCPUs (AMD EPYC, Intel Xeon).", "HSE06-D3(BJ) single point in our DFT code, with a search for lower electronic states, 2 runs (173 atoms): 239 to 295 s each on 16 vCPUs (Intel Xeon).", "ωB97M-V single point in our DFT code, with a search for lower electronic states, 2 runs (173 atoms): 639 to 1,876 s each on 16 vCPUs (AMD EPYC, Intel Xeon).", "rev-vdW-DF2 single point of a molecule in our DFT code, with a search for lower electronic states, 3 runs (2 to 21 atoms): 20 to 50 s each on 8 vCPUs (AMD EPYC 9755, Intel Xeon).", "RPBE single point of a molecule in our DFT code, with a search for lower electronic states, 3 runs (2 to 21 atoms): 13 to 35 s each on 8 vCPUs (AMD EPYC 9755, Intel Xeon).", "HSE06-D3(BJ) single point of a molecule in our DFT code, with a search for lower electronic states (21 atoms): 40 s on 16 vCPUs (AMD EPYC).", "ωB97M-V single point of a molecule in our DFT code, with a search for lower electronic states (21 atoms): 149 s on 16 vCPUs (Intel Xeon).", "HSE06-D3(BJ) single point of a molecule in our DFT code, with a search for lower electronic states, 2 runs (2 atoms): 19 to 22 s each on 8 vCPUs (Intel Xeon).", "ωB97M-V single point of a molecule in our DFT code, with a search for lower electronic states, 2 runs (2 atoms): 58 to 64 s each on 8 vCPUs (Intel Xeon).", "HSE06-D3(BJ) single point in our DFT code, with a search for lower electronic states, 2 runs (154 to 175 atoms): 14 to 18 s each on one H100.", "ωB97M-V single point in our DFT code, with a search for lower electronic states (154 atoms): 21 s on one H200.", "rev-vdW-DF2 single points on 4 structures in our DFT code, with a search for lower electronic states (175 atoms): 276 s on 16 vCPUs (Intel Xeon).", "RPBE single points on 4 structures in our DFT code, with a search for lower electronic states (175 atoms): 141 s on 16 vCPUs (AMD EPYC).", "HSE06-D3(BJ) single points on 4 structures in our DFT code, with a search for lower electronic states (175 atoms): 1,264 s on 16 vCPUs (Intel Xeon).", "ωB97M-V single points on 4 structures in our DFT code, with a search for lower electronic states (175 atoms): 4,096 s on 16 vCPUs (AMD EPYC).", "r²SCAN+rVV10 force constants by finite differences in our DFT code, 7 runs (154 to 175 atoms): 305 to 662 s each on 16 vCPUs (AMD EPYC, Intel Xeon, Intel Xeon 6975P-C).", "r²SCAN+rVV10 force constants by finite differences in our DFT code, 4 runs (2 to 21 atoms): 58 to 226 s each on 8 vCPUs (AMD EPYC 9755, Intel Xeon).", "ωB97M-V single point in our DFT code, with a search for lower electronic states (175 atoms): 26 s on one H100."]}